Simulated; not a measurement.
{"material": "amorphous Hf₆₂Zr₂₅Sr₁₃ oxide", "family": "amorphous high-κ oxides", "design": {"base": "Hf", "second": "Sr", "second_percent": 13, "third": "Zr", "third_percent": 25, "fourth": null, "fourth_percent": 0, "nitrogen": 0}, "nominal_atomic_percent": {"Hf": 21.6, "O": 65.16, "Sr": 4.53, "Zr": 8.71}, "method": "One cell of this glass, which learned potentials quenched from the melt and DFT then relaxed. One cell's values scatter about the glass's. Springs kept the hot anions from pairing. So fast a quench leaves more disorder than a real glass has, and the composition may really crystallise or unmix. VASP then calculated the cells in r²SCAN+rVV10 at one k-point, without spin. A cell counts as relaxed if no force is over 0.15 eV/Å. A learned potential proposes how the ions follow a strain or a field, and directions in which it slides are pinned. That can leave one cell's modulus a fifth too high. The moduli are Voigt's averages, an upper bound. Neighbours are counted within 1.32 times the cation's usual distance to its three nearest anions, and their means are over the cations. The mean bond length averages each kind of bond's median. The formation energy is from the elements' crystals and molecules, whose runs had their own cutoff and k-meshes, with no correction. The electrons' responses are plain r²SCAN's. The spectrum is of independent electrons on a finer mesh, with the empty bands raised by HSE06's shift. Tauc's line is fitted where α is 30,000 to 200,000 per cm, and no gap is given where it ends well below the cells' lowest transitions. The index is at 633 nm, from ε∞ in a finite field, with that spectrum's dispersion.", "check_against_measurements": {"summary": "Against measurements on dense films and bulk glasses of oxides and oxynitrides, this method's mean error, and its root-mean-square error in a change, were: density 1% low and 5% (45 cases); Young's modulus 18% low and 21% (29 cases); index 1% high and 3% (34 cases); dielectric constant κ 3% low and 37% (76 cases); Tauc gap 13% low and 23% (31 cases, and 1 with no value). Over amorphous materials of all sorts, they were 1% high and 2% for 50 bond lengths, and 1% high and 13% for 53 coordination numbers. No formation energy or thermal conductivity was compared.", "properties": {"density": {"bar": "met", "least_change_taken_as_resolved": "12%"}, "Young's modulus": {"bar": "missed, with an error in a change of 21% (23% among films), against a bar of 11% and 64% for predicting no change", "least_change_taken_as_resolved": "26%"}, "refractive index": {"bar": "missed, with an error in a change of 4.1% among films, against a bar of 3.5% and 19% for predicting no change", "least_change_taken_as_resolved": "7%"}, "dielectric constant κ": {"bar": "missed, with an error in a change of 37% (45% among films), against a bar of 15% and 90% for predicting no change", "least_change_taken_as_resolved": "57%"}, "Tauc gap": {"bar": "missed, with an error in a change of 23%, against a bar of 9% and 39% for predicting no change", "least_change_taken_as_resolved": "26%"}, "mean bond length": {"bar": "missed, with an error in a change of 2.7% among films, against a bar of 2% and 22% for predicting no change", "least_change_taken_as_resolved": "4%"}, "mean coordination number": {"bar": "missed, with an error in a change of 13% (15% among films), against a bar of 10% and 69% for predicting no change", "least_change_taken_as_resolved": "17%"}}}, "atoms_in_the_cell": {"Hf": 22, "O": 67, "Sr": 5, "Zr": 9}, "density_g_per_cm3": 7.633, "youngs_modulus_gpa": 116.642, "mean_coordination": 6.333, "mean_bond_length_angstrom": 2.189, "formation_energy_ev_per_atom": -3.662, "static_dielectric_constant": 18.442, "refractive_index": 2.05, "tauc_gap_ev": 5.369, "bulk_modulus_gpa": 119.918, "shear_modulus_gpa": 43.592, "electronic_dielectric_constant": 4.075, "hse06_gap_between_levels_at_gamma_ev": 5.383, "failures": [], "structure_from_the_learned_potential": {"cubic_cell_side_angstrom": 11.128, "positions_angstrom": {"Hf": [[8.289, 1.445, 1.857], [6.351, 9.141, 1.728], [2.806, 5.349, 6.947], [3.998, 0.024, 7.343], [1.562, 2.353, 7.036], [9.481, 9.447, 7.683], [0.812, 8.607, 0.084], [9.537, 9.565, 2.996], [5.517, 2.814, 7.775], [5.805, 4.222, 1.964], [2.872, 2.85, 11.053], [0.959, 10.554, 5.788], [10.88, 3.933, 0.972], [3.987, 10.013, 4.243], [7.544, 3.526, 5.163], [1.31, 7.926, 3.676], [0.869, 5.331, 9.555], [9.537, 1.077, 5.02], [3.298, 6.641, 0.978], [8.691, 6.293, 3.071], [8.714, 9.947, 10.804], [2.145, 8.406, 7.698]], "O": [[7.644, 10.225, 7.39], [3.588, 9.628, 8.498], [0.121, 6.979, 10.333], [2.912, 8.615, 0.16], [7.245, 8.557, 0.029], [0.252, 8.805, 6.777], [1.973, 4.007, 8.361], [2.921, 10.499, 2.519], [5.854, 3.442, 3.855], [9.507, 2.512, 0.808], [0.439, 9.803, 3.925], [8.265, 2.227, 3.715], [6.784, 3.064, 9.353], [0.572, 4.03, 2.829], [1.068, 2.367, 0.632], [4.431, 2.982, 9.745], [3.012, 0.453, 5.177], [10.204, 11.011, 6.541], [6.114, 2.047, 6.011], [6.702, 5.109, 0.365], [5.205, 0.423, 3.576], [7.995, 8.168, 2.678], [1.266, 6.457, 7.796], [3.644, 5.614, 2.798], [5.375, 0.826, 8.604], [9.101, 8.538, 9.402], [6.618, 5.817, 3.033], [8.758, 5.127, 4.696], [5.17, 10.154, 6.063], [3.639, 2.157, 6.969], [10.271, 7.572, 3.678], [9.947, 10.979, 9.483], [4.229, 5.575, 5.39], [10.128, 9.187, 0.99], [1.723, 3.991, 5.796], [6.231, 7.373, 5.561], [2.714, 0.967, 10.03], [1.454, 6.357, 4.85], [6.415, 6.378, 8.922], [3.086, 2.835, 3.57], [8.444, 10.375, 4.583], [3.787, 7.129, 7.481], [4.222, 4.347, 0.737], [8.902, 2.497, 6.253], [3.918, 6.335, 10.24], [7.673, 0.652, 10.722], [5.278, 10.421, 0.337], [9.502, 5.439, 1.531], [6.784, 4.436, 6.814], [1.728, 4.838, 0.153], [3.332, 8.098, 3.719], [2.54, 9.205, 5.851], [0.31, 1.997, 8.524], [1.824, 0.231, 7.508], [5.742, 8.976, 3.72], [7.981, 10.521, 1.761], [1.127, 10.652, 0.347], [4.509, 4.651, 7.913], [1.418, 7.343, 1.772], [6.577, 2.458, 1.265], [0.465, 1.483, 5.27], [4.041, 1.575, 0.92], [1.049, 9.284, 9.253], [9.985, 0.532, 2.951], [8.685, 8.107, 6.404], [5.006, 7.563, 1.574], [10.347, 4.404, 10.02]], "Sr": [[1.234, 1.218, 2.814], [5.193, 8.412, 9.732], [8.594, 6.403, 10.473], [9.077, 2.213, 9.118], [10.401, 6.473, 6.041]], "Zr": [[5.01, 6.897, 3.875], [3.224, 10.726, 0.599], [7.102, 9.321, 5.724], [5.789, 1.409, 10.642], [4.602, 1.928, 4.574], [0.875, 0.254, 9.487], [2.157, 4.556, 3.838], [5.736, 6.133, 7.043], [5.345, 4.892, 10.051]]}}, "structure_relaxed_by_dft": {"cubic_cell_side_angstrom": 11.083, "positions_angstrom": {"Hf": [[8.181, 1.461, 1.845], [6.349, 9.151, 1.771], [2.846, 5.305, 6.944], [3.983, 0.044, 7.346], [1.575, 2.367, 6.906], [9.47, 9.454, 7.685], [0.862, 8.613, 0.087], [9.511, 9.549, 2.986], [5.552, 2.82, 7.701], [5.667, 4.187, 1.988], [2.766, 2.803, 10.952], [0.941, 10.537, 5.801], [10.784, 3.887, 0.837], [3.974, 9.875, 4.279], [7.524, 3.58, 5.097], [1.371, 8.026, 3.656], [0.866, 5.284, 9.469], [9.499, 1.11, 4.958], [3.332, 6.635, 1.026], [8.719, 6.282, 3.031], [8.728, 9.914, 10.766], [2.115, 8.378, 7.703]], "O": [[7.61, 10.192, 7.41], [3.629, 9.541, 8.394], [0.27, 6.962, 10.283], [2.951, 8.617, 0.188], [7.2, 8.593, 0.024], [0.242, 8.809, 6.836], [2.034, 3.964, 8.342], [2.722, 10.157, 2.663], [5.794, 3.389, 3.85], [9.35, 2.548, 0.779], [0.333, 9.831, 3.967], [8.197, 2.262, 3.67], [6.776, 3.083, 9.295], [0.709, 3.785, 2.607], [0.801, 2.235, 11.007], [4.442, 2.883, 9.784], [3.009, 0.379, 5.238], [10.13, 11.003, 6.487], [6.176, 2.018, 5.966], [6.635, 5.042, 0.421], [5.09, 0.345, 3.471], [7.967, 8.136, 2.652], [1.277, 6.424, 7.729], [3.788, 5.468, 2.784], [5.448, 0.823, 8.505], [9.136, 8.492, 9.401], [6.668, 5.712, 3.053], [8.823, 5.123, 4.648], [5.149, 10.116, 6.055], [3.684, 2.196, 6.892], [10.262, 7.587, 3.625], [9.963, 10.951, 9.437], [4.253, 5.526, 5.416], [10.12, 9.163, 1.001], [1.624, 4.084, 5.78], [6.262, 7.333, 5.59], [2.922, 0.823, 10.003], [1.409, 6.344, 4.677], [6.387, 6.374, 8.965], [3.038, 2.834, 3.851], [8.382, 10.385, 4.539], [3.782, 7.088, 7.479], [4.123, 4.311, 0.691], [8.881, 2.55, 6.185], [3.843, 6.305, 10.218], [7.694, 0.666, 10.618], [5.251, 10.533, 0.425], [9.539, 5.416, 1.487], [6.759, 4.445, 6.768], [1.636, 4.692, 0.134], [3.406, 7.915, 3.75], [2.427, 9.057, 5.738], [0.284, 2.03, 8.326], [1.837, 0.265, 7.511], [5.759, 8.907, 3.747], [7.955, 10.502, 1.73], [1.135, 10.672, 0.449], [4.536, 4.624, 7.949], [1.477, 7.324, 1.783], [6.361, 2.353, 1.252], [0.485, 1.49, 5.219], [3.288, 1.625, 1.335], [1.131, 9.346, 9.276], [9.917, 0.591, 2.893], [8.697, 8.119, 6.371], [5.046, 7.546, 1.558], [10.224, 4.465, 9.874]], "Sr": [[1.24, 1.225, 2.785], [5.123, 8.387, 9.783], [8.511, 6.381, 10.436], [9.066, 2.239, 8.973], [10.409, 6.465, 6.0]], "Zr": [[5.087, 6.809, 3.909], [3.185, 10.704, 0.76], [7.099, 9.301, 5.72], [5.839, 1.337, 10.492], [4.611, 1.85, 4.602], [0.902, 0.444, 9.561], [2.127, 4.557, 3.788], [5.722, 6.15, 7.089], [5.287, 4.83, 10.048]]}}, "run_times": ["melt and quench on the learned potential PET-MAD-S 1.6 (with VASP's single points, to correct its pressure), 6 runs (100 to 103 atoms): 5,939 to 6,882 s each on 4 vCPUs (Intel Xeon).", "r²SCAN+rVV10 relaxation in VASP, 6 runs (100 to 103 atoms): 368 to 2,148 s each on 16 vCPUs (AMD EPYC, Intel Xeon).", "r²SCAN response to a field in VASP, 4 runs (101 to 103 atoms): 888 to 1,944 s each on 16 vCPUs (AMD EPYC, Intel Xeon).", "r²SCAN+rVV10 force constants in VASP, 4 runs (101 to 103 atoms): 550 to 1,330 s each on 16 vCPUs (AMD EPYC).", "r²SCAN+rVV10 elastic constants in VASP, 6 runs (100 to 103 atoms): 977 to 1,794 s each on 16 vCPUs (AMD EPYC, Intel Xeon).", "HSE06 levels in VASP, 4 runs (101 to 103 atoms): 269 to 407 s each on 16 vCPUs (AMD EPYC).", "r²SCAN optical spectrum in VASP, 4 runs (101 to 103 atoms): 460 to 800 s each on 16 vCPUs (AMD EPYC, Intel Xeon)."]}